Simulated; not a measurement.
{"formula": "C20H36N4O4P2S4", "space_group": "P-1", "property": "Bader charges", "method": {"name": "r²SCAN+rVV10, with Bader's analysis of the density", "program": "our DFT code", "known_error": "In our tests on over 100 crystals, our DFT code's and VASP's mean charges of an element differed by 0.01 e in the median, and by about 0.3 e at most, in perchlorates, where our DFT code's match a calculation with all the electrons."}, "notes": ["Sites are numbered by element in the order of the structure's list, and are given only where an element's atoms differ by 0.05 e or more.", "A Bader charge is not an oxidation state: in a salt it's usually smaller, and in an alloy it also counts how the atoms share the space.", "Our own script averages the atoms' charges, and gives any maximum of the density on a bond between two like atoms of a non-metal or metalloid to those atoms.", "The remaining notes are on the crystal's structure and ground state.", "In a crystal of molecules, the gap in r²SCAN+rVV10 was typically 35 to 45% narrower than by G₀W₀ in our tests."], "structure": {"cell": {"a": 7.597, "b": 8.161, "c": 12.123, "alpha": 73.29, "beta": 78.11, "gamma": 78.33}, "sites": [["C", "2i", 0.0008, 0.3229, 0.5161], ["C", "2i", 0.0521, 0.7329, 0.9594], ["C", "2i", 0.1407, 0.9421, 0.7661], ["C", "2i", 0.1387, 0.5565, 0.5329], ["C", "2i", 0.1368, 0.3803, 0.5489], ["C", "2i", 0.2049, 0.7944, 0.8646], ["C", "2i", 0.2689, 0.7976, 0.1663], ["C", "2i", 0.3536, 0.7457, 0.5439], ["C", "2i", 0.3941, 0.1951, 0.8558], ["C", "2i", 0.4594, 0.6994, 0.1534], ["H", "2i", 0.0149, 0.1619, 0.0005], ["H", "2i", 0.0053, 0.1861, 0.5273], ["H", "2i", 0.0422, 0.9053, 0.7269], ["H", "2i", 0.0487, 0.3055, 0.0767], ["H", "2i", 0.0749, 0.0534, 0.7999], ["H", "2i", 0.1035, 0.6232, 0.0268], ["H", "2i", 0.1697, 0.7117, 0.1787], ["H", "2i", 0.2539, 0.9824, 0.6983], ["H", "2i", 0.246, 0.2861, 0.586], ["H", "2i", 0.251, 0.9035, 0.0885], ["H", "2i", 0.2447, 0.8517, 0.2415], ["H", "2i", 0.261, 0.2764, 0.8562], ["H", "2i", 0.3077, 0.8302, 0.901], ["H", "2i", 0.3445, 0.4979, 0.6296], ["H", "2i", 0.3911, 0.093, 0.9371], ["H", "2i", 0.423, 0.1347, 0.7831], ["H", "2i", 0.4558, 0.147, 0.4177], ["H", "2i", 0.486, 0.6409, 0.0797], ["P", "2i", 0.4946, 0.6357, 0.7496], ["O", "2i", 0.2936, 0.6442, 0.82], ["O", "2i", 0.4705, 0.5572, 0.2609], ["N", "2i", 0.2809, 0.5986, 0.5729], ["N", "2i", 0.48, 0.7452, 0.6111], ["S", "2i", 0.3091, 0.9197, 0.434], ["S", "2i", 0.332, 0.2878, 0.1888]], "relaxed_in": "r²SCAN+rVV10", "starting_structure": "a measured one from the Crystallography Open Database"}, "values": {"mean_charges_e": {"C": 0.19, "H": 0.08, "P": 3.33, "O": -1.36, "N": -1.46, "S": -0.53}, "charges_of_unlike_sites_e": {"C1": 0.02, "C2": -0.01, "C3": -0.03, "C4": 0.37, "C5": -0.01, "C6": 0.44, "C7": -0.02, "C8": 0.72, "C9": -0.02, "C10": 0.42, "H1": 0.0, "H2": 0.1, "H3": 0.04, "H4": 0.04, "H5": 0.02, "H6": 0.03, "H7": 0.02, "H8": 0.02, "H9": 0.05, "H10": 0.0, "H11": 0.06, "H12": 0.02, "H13": 0.04, "H14": 0.46, "H15": 0.01, "H16": 0.04, "H17": 0.48, "H18": 0.05, "N1": -1.32, "N2": -1.61, "S1": 0.01, "S2": -1.07}, "mean_basin_volumes_Å3": {"C": 9.4, "H": 6.4, "P": 4.6, "O": 14.4, "N": 13.7, "S": 34.6}}, "ground_state": {"method": "r²SCAN+rVV10", "program": "our DFT code", "energy_above_hull_meV_per_atom": 138, "magnetic_order": "none"}, "notes_on_the_results": {"notes": ["The basins leave out 3% of the cell, where the density is under 0.001 electrons per bohr³.", "The remaining notes are on the crystal's structure and ground state.", "Its volume ends 5% smaller than in the measured structure from which it began. The calculation leaves out thermal and zero-point expansion."]}, "run_times": {"this_property": ["Our DFT code, r²SCAN+rVV10 single point with Bader charges (70 atoms, 75 k-points): 39 s on 16 vCPUs (AMD EPYC)."]}}